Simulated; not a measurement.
{"material": "amorphous Ta₀.₆P₀.₄O₂.₅ on GaN", "family": "amorphous insulators on GaN and silicon carbide", "design": {"channel": "GaN", "host": "Ta", "guest": "P", "share": 0.4, "nitrogen": 0}, "what": "one cell of amorphous Ta₀.₆P₀.₄O₂.₅", "formula": "Ta18O75P12", "method": "Quenched from the melt with the learned potential PET-MAD, which also gave the vibrations, and relaxed with its cell in r²SCAN (our DFT code). The gap with vibrations is from one snapshot, so its difference from the gap at rest is noisy. A gap is at Γ. It passes over one filled level for every 20 anions, and up to as many empty ones that are spread over fewer than ten atoms. The optical permittivity is from r²SCAN in VASP.", "check_against_measurements": {"summary": "Barriers for holes were compared with 18 photoemission values from three groups, mostly of simple oxides on GaN. A change of insulator within one group's values was 0.63 eV off, against 1.03 eV for predicting no change, but among the metal oxides alone it was hardly better than predicting no change. Barriers for electrons failed the same check (1.6 eV off, no better than no change), and oxynitrides, the interface's own dipole and the other properties are unchecked.", "properties": {"barrier for holes": {"bar": "missed, with an error in a change of 0.63 eV, where 0.5 was allowed and predicting no change gives 1.03", "least_change_taken_as_resolved": "0.65 eV"}}, "failed": {"barrier for electrons": "an error in a change of 1.63 eV, against a bar of 0.50 and 1.60 for predicting no change"}}, "known_limit": "Against 12 measured cases on GaN and SiC, ten of this method's conduction edges were within about 0.8 eV, as often high as low. MgO's was about 3 eV too low, and that of an oxide of Al and Ti 1.5 eV too high. So a change in the barrier for electrons between insulators was no better than predicting none.", "caveats": ["By our own rule, a cell is partly crystallised if its cations' strongest Bragg peak is over half a perfect crystal's. Glassy ones have 0.15 to 0.4 of it, and some lie between.", "The hybrid's gaps of these glasses can miss those of real films by about 2 eV either way. Silica's is 9.9 eV against a measured 8.9 (Afanas'ev and Stesmans, 2000), and MgO's barriers on GaN are 2.3 eV for holes and 0.1 for electrons, against a measured 1.2 and 2.8 (Supardan and colleagues, 2019)."], "quench_ps": 13.8, "partly_crystallised": false, "density_g_cm3": 4.886, "optical_permittivity_zz": 3.13, "gap_ev": {"r2scan": 3.805, "hse06": 4.897, "dielectric_dependent_pbe0": 6.328, "dielectric_dependent_pbe0_with_vibrations": 6.272}, "cations": {"P": {"anions_around": 4.0, "median_bond_angstrom": 1.535}, "Ta": {"anions_around": 5.778, "median_bond_angstrom": 1.973}}, "largest_force_left_ev_angstrom": 0.033, "structure_from_learned_potential": {"lattice_angstrom": [[11.939, 0.0, 0.0], [0.0, 11.939, 0.0], [0.0, 0.0, 11.939]], "sites_fractional": [["Ta", 0.1193, 0.9911, 0.1279], ["O", 0.1629, 0.3438, 0.7557], ["Ta", 0.0344, 0.2775, 0.2071], ["O", 0.2558, 0.5976, 0.8289], ["P", 0.2376, 0.8776, 0.3531], ["O", 0.2861, 0.2364, 0.5671], ["O", 0.9809, 0.9167, 0.1272], ["Ta", 0.3935, 0.5707, 0.7534], ["O", 0.1403, 0.9268, 0.2886], ["O", 0.6769, 0.0773, 0.5931], ["Ta", 0.8515, 0.6415, 0.3214], ["O", 0.7576, 0.7444, 0.236], ["O", 0.4918, 0.1506, 0.9399], ["O", 0.5232, 0.5621, 0.6221], ["O", 0.5961, 0.0029, 0.7745], ["O", 0.123, 0.9928, 0.9699], ["O", 0.4551, 0.1167, 0.2452], ["P", 0.3637, 0.1404, 0.9025], ["O", 0.2616, 0.8847, 0.089], ["O", 0.0285, 0.2141, 0.3667], ["O", 0.2306, 0.4444, 0.9852], ["Ta", 0.7237, 0.3072, 0.7687], ["O", 0.7135, 0.746, 0.6469], ["P", 0.9032, 0.5023, 0.852], ["P", 0.9009, 0.2328, 0.3801], ["O", 0.6622, 0.8622, 0.473], ["Ta", 0.6077, 0.0402, 0.1887], ["O", 0.3818, 0.3509, 0.4263], ["O", 0.8314, 0.9054, 0.5659], ["O", 0.2025, 0.8861, 0.747], ["O", 0.8157, 0.718, 0.4644], ["O", 0.9595, 0.7557, 0.277], ["O", 0.8681, 0.2415, 0.255], ["O", 0.0279, 0.5294, 0.8597], ["P", 0.3699, 0.2277, 0.4691], ["O", 0.7518, 0.5415, 0.5897], ["O", 0.0409, 0.563, 0.0731], ["Ta", 0.7389, 0.4266, 0.4904], ["P", 0.5527, 0.6723, 0.9051], ["O", 0.3296, 0.6885, 0.6472], ["O", 0.8728, 0.3443, 0.4369], ["O", 0.2421, 0.6378, 0.0888], ["P", 0.5612, 0.2435, 0.006], ["P", 0.649, 0.0997, 0.7219], ["O", 0.3353, 0.467, 0.6137], ["Ta", 0.1586, 0.5976, 0.9566], ["O", 0.6493, 0.2947, 0.9338], ["O", 0.5495, 0.7691, 0.9876], ["Ta", 0.6754, 0.5996, 0.7208], ["O", 0.1285, 0.7545, 0.9303], ["O", 0.1377, 0.4501, 0.4801], ["O", 0.299, 0.2123, 0.9865], ["O", 0.7494, 0.523, 0.3655], ["O", 0.4286, 0.7089, 0.1735], ["Ta", 0.86, 0.8682, 0.2229], ["O", 0.091, 0.7106, 0.6205], ["O", 0.6745, 0.6355, 0.8907], ["O", 0.341, 0.9644, 0.3379], ["O", 0.294, 0.1694, 0.3707], ["O", 0.5259, 0.693, 0.7749], ["Ta", 0.2964, 0.3249, 0.7066], ["O", 0.3355, 0.0182, 0.9057], ["O", 0.5012, 0.9392, 0.1281], ["O", 0.2753, 0.7659, 0.3123], ["Ta", 0.3102, 0.6109, 0.2373], ["P", 0.9335, 0.4967, 0.0868], ["O", 0.1746, 0.5721, 0.3104], ["O", 0.3541, 0.7988, 0.9212], ["O", 0.2563, 0.0831, 0.1863], ["O", 0.9605, 0.3695, 0.0909], ["O", 0.7341, 0.9625, 0.1484], ["Ta", 0.2202, 0.8825, 0.904], ["O", 0.05, 0.4149, 0.2871], ["P", 0.0879, 0.4996, 0.3803], ["P", 0.7568, 0.802, 0.5406], ["O", 0.8399, 0.5845, 0.7795], ["Ta", 0.7427, 0.0118, 0.4658], ["O", 0.5849, 0.407, 0.4713], ["Ta", 0.4456, 0.4855, 0.4954], ["O", 0.7639, 0.1445, 0.7738], ["O", 0.8678, 0.539, 0.1849], ["O", 0.5875, 0.2167, 0.7239], ["Ta", 0.4113, 0.822, 0.0712], ["O", 0.2177, 0.8746, 0.48], ["O", 0.8689, 0.3812, 0.8235], ["Ta", 0.307, 0.3546, 0.0786], ["O", 0.6202, 0.1748, 0.1002], ["O", 0.1913, 0.3005, 0.1668], ["O", 0.0491, 0.1316, 0.1429], ["O", 0.4735, 0.1656, 0.4871], ["O", 0.3505, 0.1882, 0.786], ["O", 0.4763, 0.324, 0.0571], ["O", 0.7575, 0.3223, 0.6193], ["P", 0.3391, 0.0854, 0.2808], ["O", 0.4629, 0.5824, 0.923], ["O", 0.3519, 0.467, 0.184], ["Ta", 0.2125, 0.7872, 0.6212], ["O", 0.6454, 0.0478, 0.3408], ["O", 0.4043, 0.5796, 0.3802], ["O", 0.8425, 0.1425, 0.4488], ["O", 0.9818, 0.5717, 0.3961], ["O", 0.6481, 0.4506, 0.7674], ["O", 0.8495, 0.9522, 0.3487], ["O", 0.8588, 0.5152, 0.98], ["O", 0.394, 0.4186, 0.8006]]}, "structure_after_r2scan": {"lattice_angstrom": [[11.382, -0.104, -0.442], [-0.104, 12.066, -0.174], [-0.442, -0.174, 11.969]], "sites_fractional": [["Ta", 0.1069, 0.9891, 0.1184], ["O", 0.1424, 0.3332, 0.74], ["Ta", 0.0478, 0.2769, 0.228], ["O", 0.25, 0.5916, 0.8292], ["P", 0.2568, 0.8786, 0.3379], ["O", 0.278, 0.2359, 0.5594], ["O", 0.9661, 0.9085, 0.1271], ["Ta", 0.3887, 0.5582, 0.7611], ["O", 0.1462, 0.9241, 0.28], ["O", 0.6773, 0.072, 0.5911], ["Ta", 0.8623, 0.638, 0.3343], ["O", 0.7567, 0.7306, 0.246], ["O", 0.4828, 0.1424, 0.9386], ["O", 0.512, 0.5674, 0.6241], ["O", 0.6136, 0.9929, 0.7715], ["O", 0.0897, 0.9887, 0.9602], ["O", 0.4605, 0.1313, 0.2463], ["P", 0.3465, 0.1359, 0.8986], ["O", 0.2364, 0.8821, 0.074], ["O", 0.034, 0.2214, 0.3857], ["O", 0.2264, 0.4494, 0.9925], ["Ta", 0.6969, 0.3089, 0.7666], ["O", 0.718, 0.7465, 0.6508], ["P", 0.8971, 0.4899, 0.8584], ["P", 0.9002, 0.242, 0.3916], ["O", 0.6637, 0.8528, 0.4716], ["Ta", 0.5975, 0.0291, 0.1874], ["O", 0.3547, 0.36, 0.4224], ["O", 0.8408, 0.9042, 0.5758], ["O", 0.1891, 0.8757, 0.7356], ["O", 0.8267, 0.7135, 0.4771], ["O", 0.9704, 0.7566, 0.293], ["O", 0.8697, 0.2632, 0.2658], ["O", 0.0285, 0.5125, 0.8645], ["P", 0.3611, 0.2395, 0.4641], ["O", 0.7418, 0.542, 0.5949], ["O", 0.0487, 0.5709, 0.0762], ["Ta", 0.7224, 0.4288, 0.4928], ["P", 0.5565, 0.6816, 0.9109], ["O", 0.3161, 0.673, 0.651], ["O", 0.8705, 0.3436, 0.4613], ["O", 0.2694, 0.6616, 0.0738], ["P", 0.5638, 0.2325, 0.0093], ["P", 0.6553, 0.0927, 0.7199], ["O", 0.3328, 0.4525, 0.6293], ["Ta", 0.1576, 0.6012, 0.9537], ["O", 0.6464, 0.2866, 0.9351], ["O", 0.5435, 0.7786, 0.9905], ["Ta", 0.6696, 0.6064, 0.7244], ["O", 0.1059, 0.747, 0.9158], ["O", 0.2249, 0.5314, 0.465], ["O", 0.286, 0.2163, 0.9752], ["O", 0.7619, 0.517, 0.371], ["O", 0.4683, 0.6958, 0.1672], ["Ta", 0.8588, 0.858, 0.2327], ["O", 0.0754, 0.7146, 0.5864], ["O", 0.6852, 0.6559, 0.8955], ["O", 0.353, 0.9797, 0.3447], ["O", 0.2854, 0.174, 0.3596], ["O", 0.5183, 0.6924, 0.7796], ["Ta", 0.2851, 0.3143, 0.7092], ["O", 0.3102, 0.0173, 0.9056], ["O", 0.4742, 0.9334, 0.1339], ["O", 0.313, 0.7884, 0.2711], ["Ta", 0.3494, 0.6148, 0.2322], ["P", 0.9431, 0.4979, 0.0962], ["O", 0.1847, 0.5963, 0.2735], ["O", 0.3382, 0.8008, 0.916], ["O", 0.2593, 0.0748, 0.1747], ["O", 0.9773, 0.3757, 0.1125], ["O", 0.723, 0.9451, 0.1549], ["Ta", 0.1942, 0.8813, 0.8949], ["O", 0.1045, 0.4104, 0.3179], ["P", 0.1332, 0.5281, 0.367], ["P", 0.7629, 0.7992, 0.5466], ["O", 0.8373, 0.5776, 0.7886], ["Ta", 0.7478, 0.0062, 0.4678], ["O", 0.56, 0.4324, 0.461], ["Ta", 0.4125, 0.4998, 0.4961], ["O", 0.7696, 0.1557, 0.7716], ["O", 0.8779, 0.5432, 0.1906], ["O", 0.5718, 0.198, 0.7229], ["Ta", 0.3889, 0.8019, 0.0718], ["O", 0.2443, 0.8479, 0.4594], ["O", 0.8586, 0.3722, 0.8218], ["Ta", 0.3106, 0.3539, 0.0764], ["O", 0.6286, 0.1599, 0.0981], ["O", 0.2027, 0.2967, 0.1676], ["O", 0.0435, 0.1325, 0.1601], ["O", 0.4774, 0.1917, 0.4834], ["O", 0.3324, 0.1731, 0.7788], ["O", 0.4831, 0.3132, 0.0645], ["O", 0.7197, 0.3253, 0.6168], ["P", 0.3425, 0.0911, 0.2769], ["O", 0.4724, 0.5831, 0.9275], ["O", 0.3723, 0.4692, 0.1822], ["Ta", 0.2099, 0.7802, 0.6066], ["O", 0.6366, 0.0276, 0.343], ["O", 0.4181, 0.6041, 0.3809], ["O", 0.8375, 0.1435, 0.4406], ["O", 0.014, 0.5725, 0.3961], ["O", 0.6349, 0.4587, 0.7744], ["O", 0.857, 0.9465, 0.3581], ["O", 0.8583, 0.5, 0.9854], ["O", 0.3825, 0.4085, 0.818]]}, "run_times": ["r²SCAN and HSE06 on the channel's crystal in our DFT code (4 atoms): 11 s on 16 vCPUs (Intel Xeon).", "melt, quench and vibrations of the glass with PET-MAD, 6 runs (105 atoms): 2,458 to 2,575 s each on 4 vCPUs (AMD EPYC).", "r²SCAN relaxation of the glass in our DFT code, 6 runs (105 atoms): 384 to 1,016 s each on 16 vCPUs (AMD EPYC, Intel Xeon).", "levels of the glass in our DFT code, once with HSE06 and twice with dielectric-dependent PBE0, 6 runs (105 atoms): 274 to 601 s each on 16 vCPUs (AMD EPYC, Intel Xeon).", "melt and quench of the insulator on the channel with PET-MAD, 10 runs (282 atoms): 1,013 to 1,696 s each on 16 vCPUs (AMD EPYC, Intel Xeon).", "r²SCAN relaxation of the stack in our DFT code, 10 runs (372 atoms): 425 to 1,345 s each on 16 vCPUs (AMD EPYC, Intel Xeon)."]}